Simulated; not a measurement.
{"material": "amorphous Si₃₈Al₃₃Hf₂₉ oxide", "nominal_atomic_percent": {"Al": 11.64, "Hf": 10.23, "O": 64.73, "Si": 13.4}, "how_its_cells_were_made": "The learned potential PET-MAD-S 1.6 cooled 6 melts of about 101 atoms (starting temperature 3800 to 4500 K) at 84 to 98 K/ps, with its pressure corrected to DFT's, to 45% of their starting temperature, and then to 300 K in a few ps. VASP, in r²SCAN+rVV10 without spin, then relaxed each glass's atoms and volume at 0 K. Springs kept the hot anions from pairing. So fast a quench leaves more disorder than a real glass has, and the composition may really crystallise or unmix.", "cell": "Number 4 of 6. One cell's values scatter about the glass's.", "atoms_in_the_cell": {"Al": 12, "Hf": 10, "O": 66, "Si": 14}, "structure": {"method": "A learned potential's quench, last relaxed in r²SCAN+rVV10 by our DFT code.", "cubic_cell_side_angstrom": 10.918, "positions_angstrom": {"Al": [[0.88, 6.29, 1.48], [4.05, 10.27, 4.91], [3.03, 3.85, 3.07], [4.83, 3.83, 0.61], [6.95, 5.62, 1.93], [7.94, 8.74, 1.74], [0.77, 3.03, 6.43], [2.54, 0.8, 7.48], [0.13, 2.17, 3.68], [6.62, 10.87, 3.73], [6.45, 0.31, 9.15], [1.88, 2.36, 1.22]], "Hf": [[10.66, 5.42, 8.02], [5.61, 2.62, 5.2], [4.82, 7.07, 6.19], [2.43, 7.93, 3.66], [1.7, 8.04, 8.57], [7.49, 5.42, 7.01], [10.69, 9.07, 0.58], [8.96, 4.17, 4.49], [9.9, 3.84, 0.8], [8.75, 6.56, 10.34]], "O": [[2.33, 5.21, 3.88], [0.56, 2.53, 10.85], [7.55, 10.17, 5.04], [2.12, 0.65, 1.41], [5.65, 6.27, 8.0], [7.25, 0.03, 7.61], [0.6, 4.62, 1.39], [5.02, 4.31, 9.71], [0.51, 6.95, 3.09], [3.79, 8.59, 5.23], [8.26, 8.45, 6.87], [10.84, 7.57, 7.39], [1.11, 4.76, 6.29], [0.3, 0.48, 3.42], [3.88, 10.75, 6.84], [9.44, 8.43, 2.52], [1.17, 9.23, 2.11], [6.75, 6.43, 10.32], [5.38, 5.27, 1.35], [5.7, 1.86, 9.32], [7.29, 3.75, 5.53], [9.06, 6.06, 3.76], [2.66, 10.17, 3.77], [10.45, 2.8, 5.22], [5.2, 0.65, 4.78], [7.33, 4.12, 2.88], [5.79, 9.0, 6.8], [4.5, 8.51, 1.13], [7.02, 1.71, 3.54], [3.6, 8.24, 7.84], [10.73, 7.07, 0.33], [2.27, 1.7, 8.99], [3.22, 3.52, 1.24], [2.52, 6.88, 1.49], [6.52, 6.4, 5.56], [10.61, 0.96, 8.92], [7.13, 3.94, 8.3], [10.11, 8.26, 4.98], [1.66, 2.72, 2.99], [10.14, 10.09, 6.97], [4.99, 3.02, 7.07], [8.3, 2.09, 1.21], [3.63, 5.54, 6.15], [0.3, 3.3, 8.16], [9.95, 4.8, 9.92], [8.77, 6.35, 8.37], [8.49, 5.35, 1.05], [7.56, 10.47, 2.05], [5.46, 9.55, 3.33], [5.8, 2.54, 1.25], [7.6, 0.17, 10.41], [10.86, 9.26, 9.45], [6.75, 7.49, 2.24], [1.92, 1.78, 6.23], [1.74, 7.17, 5.36], [9.4, 5.05, 6.32], [4.44, 3.4, 3.96], [8.61, 8.48, 0.15], [5.11, 10.08, 9.16], [4.07, 6.7, 10.16], [9.87, 10.87, 0.84], [1.58, 10.23, 7.89], [1.41, 6.15, 8.82], [2.25, 8.54, 10.44], [9.85, 3.2, 2.85], [4.31, 7.15, 3.37]], "Si": [[9.85, 8.53, 6.54], [8.34, 0.45, 0.83], [0.02, 10.43, 8.32], [7.05, 2.64, 2.22], [5.4, 6.0, 9.58], [3.37, 7.67, 0.33], [2.19, 5.61, 5.44], [5.71, 3.21, 8.51], [0.75, 2.16, 9.26], [7.29, 9.74, 6.55], [5.23, 8.15, 2.55], [1.55, 10.73, 2.66], [9.97, 7.38, 3.65], [4.56, 9.56, 7.77]]}}, "density": {"method": "The volume that VASP's r²SCAN+rVV10 gave after the learned potential's quench.", "known_error": "It was 4% from the measured density (root mean square) in 45 oxide glasses and dense films.", "g_per_cm3": 4.54}, "thermal_conductivity": {"method": "Calculated by the harmonic theory of Allen and Feldman, in r²SCAN+rVV10 without spin, by our plane-wave PAW DFT code. That relaxed the cell's atoms again at its volume, to 0.003 eV/Å, and found its force constants by perturbation theory, at 500 eV and Γ. They were interpolated to 4×4×4 wavevectors, with the long-ranged forces of the Born charges. A mode's diffusivity sums its couplings to the others by the heat flux, and we gave that sum's delta function a Gaussian's standard deviation of 1.4 meV, which is four spacings of the lower half of the modes. The modes have Bose–Einstein statistics, and the structure is frozen at every temperature. Anharmonicity, the long free paths of sound waves, any electrons' heat and a film's interfaces are left out.", "known_error": "It usually reads low, and it failed its check on films. For about 55 bulk oxide glasses at room temperature, it gave a median 0.8 of the measured value, and 0.65 to 1.1 for eight in ten. About a quarter of those were measured as diffusivities, which we multiplied by our own heat capacities. For 19 oxide and nitride films the median was 0.8 too, but that range was 0.5 to 1.6, and it predicted the changes between one laboratory's films no better than assuming none. In–Zn and In–Ga–Zn oxides read 0.45 to 0.75, and no oxide of Hf or Zr could be checked. Other temperatures are nearly unchecked, and the cold values can be much lower still, as Si₃N₄'s was at 100 K.", "at_300_k_w_per_m_k": 0.788, "along_x_y_and_z_at_300_k_w_per_m_k": [0.723, 0.811, 0.829], "by_temperature_w_per_m_k": {"100 K": 0.368, "150 K": 0.522, "200 K": 0.637, "250 K": 0.723, "300 K": 0.788, "400 K": 0.875, "500 K": 0.927, "600 K": 0.96}}, "dielectric_response": {"method": "Perturbation theory in r²SCAN+rVV10 by our DFT code, on a shifted 2×2×2 mesh, with the ions' part from the harmonic modes at Γ. One soft mode can dominate that part in a cell.", "known_error": "These weren't themselves checked against measurements. In 356 oxide cells both constants were a median 2% above those of a method in VASP, whose static constant erred by about 25% against measured oxides. That one was 1.6 to 1.8 times too high for five of nine films with much La or Zr, and only 0.4 to 0.6 of the four highest measured constants, those of Nb₂O₅, SrTa₂O₆, LaLuO₃ and a bismuth borate.", "electronic_dielectric_constant": 2.91, "static_dielectric_constant": 8.83, "mean_born_charges_e": {"Al": 2.82, "Hf": 4.47, "O": -1.88, "Si": 3.27}}, "run_times": ["r²SCAN+rVV10 relaxation, perturbation theory with a field and Allen–Feldman sums in our DFT code (102 atoms): 636 s on 16 vCPUs (AMD EPYC)."]}